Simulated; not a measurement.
{"step": "MoHBr3* → MoBr3* + H*", "face": "Mo(110)", "about": "Part of a network of reactions for the thermal atomic layer deposition of Mo on itself. The slab was cut from the crystal at rev-vdW-DF2's lattice (a = 3.149 Å), and is 6.7 Å thick, with its lowest 50% of atoms held. In rev-vdW-DF2's tests of this slab with Cl, CO and an adatom, a finer k-mesh than the energies' moved an energy of adsorption by up to 0.03 eV (1.5%), a wider cell (where the site was the same) by 0.02 eV (0.8%), and more held layers by 0.02 eV (0.9%), where the percentages are of those energies' mean size. ", "method": "Plane-wave PAW DFT in our DFT code. rev-vdW-DF2 made the structures and vibrations, from starts that learned potentials proposed, and r²SCAN+rVV10, optB88-vdW and RPBE are single points on those structures. optB88-vdW is close kin to rev-vdW-DF2, so their agreement shows little, and RPBE has no dispersion, so it binds large fragments too weakly. A star marks what is adsorbed. Each fragment is alone in its cell on a clean face, where a film that grows is crowded and rough. Energies are electronic, with no zero-point energy unless they say so. The slab is Mo64, with its lowest 32 atoms held, in a cell of 1.12 nm² by 22.5 Å, with a dipole correction. Its k-mesh is 2×2 shifted for structures and 3×3 for energies, which are extrapolated from a Gaussian smearing of 0.2 eV. Each energy had a search for lower electronic states. rev-vdW-DF2's also tested for a magnet, and the other methods have spin only where it found one. Wavenumbers are with the slab held still, so by the reduced mass the stretch of a bond to one of its atoms is too low, by up to about half where that atom is much the lighter. Reactants and products are each at their lowest found, and apart, from runs that aren't among those timed here. Atoms count as bonded within 1.22 times the sum of their covalent radii plus 0.1 Å, and hollows of different stacking aren't told apart.", "search": "The learned potential PET-MAD began 18 scans and 40 guesses with the bonds half made, and refined the lowest, which it also tried at 24 other places. Another learned potential climbed from 32 copies of the lowest tops. DFT tried 2 of the lowest paths, and a lower one may exist. Moves between sites and conformers are taken to be faster than the step. One calculator jumped between all these structures, which is the likely cause of any warning on its trajectory's energy.", "known_errors": ["Against 15 barriers of small molecules on Ru, Rh, Ir and NiAl, derived from measurements (three are those of functionals that match molecular beams, one of them RPBE), the mean absolute error was 0.41 eV (46% of the mean size) in rev-vdW-DF2, 0.50 (55%) in r²SCAN+rVV10, 0.35 (39%) in optB88-vdW and 0.16 (18%) in RPBE. On average rev-vdW-DF2 put the 7 from the gas 0.56 eV (77%) too low, the 5 splittings on the surface 0.29 eV (31%) too low and the 3 recombinations 0.28 eV (22%) too high. In rev-vdW-DF2, 29 differences between them of over 0.2 eV (0.87 on average) were 58% off, and 86% had the right sign. So rev-vdW-DF2 missed our pass mark (0.2 eV and 25%, with differences under 50% off and 85% right in sign). RPBE met it. Trends between faces are barely tested. No measured case had a halogen, a precursor or a large ligand, or was on Mo or a silicide.", "In all 26 whole reactions that were checked against tabulated enthalpies (of metal halides, carbonyls and RuO₄), all four methods put the way from the gaseous precursor to the film too far uphill, by a mean 1.6 to 1.9 eV a molecule (47% to 57% of the mean size). Their spread doesn't show this error, and how it's shared among the steps is unknown.", "A random 162 steps were searched again on PET-MAD alone, about three times as hard and from another seed. In rev-vdW-DF2 its top was over 0.1 eV lower (about 14% of a typical barrier) in 24, and that much higher in 11. Only 10 of the lower ones were converged saddles that lead to the products, and those were at most 0.5 eV lower.", "As a test of the program alone, VASP made r²SCAN+rVV10 single points on the same structures for 1099 steps of smaller fragments without spin. Its barriers differed from our DFT code's by a mean 0.004 eV (0.6% of their mean size), and by at most 0.03."], "outcome": "On the lowest proposed path DFT couldn't converge this step's saddle, so the barrier is only an estimate, which may be too high or too low. The top is no stationary point: DFT relaxed it with its reacting coordinates held where PET-MAD's path was highest, and with springs on any other bond within the adsorbate that was about to part. ", "in_rev-vdW-DF2": {"apart": {"MoHBr3*": "Mo to 3 Mo; Br to 3 Mo (×3); H to 1 Mo", "H*": "H to 3 Mo"}, "at_the_top": {"bonds_to_the_slab_Å": {"Mo1–Mo(s)": [2.39, 2.48, 3.26, 3.28], "Br2–Mo(s)": [2.67, 2.78, 2.82], "Br3–Mo(s)": [2.65], "Br4–Mo(s)": [2.66], "H5–Mo(s)": [1.88]}, "own_bonds_Å": {"Mo1–Br2": 2.91, "Mo1–Br3": 2.58, "Mo1–Br4": 2.58, "Mo1–H5": 1.9}, "bader_charge_e": -1.22, "bader_charges_e": {"Mo1": 0.66, "Br2": -0.5, "Br3": -0.51, "Br4": -0.51, "H5": -0.36}, "work_function_eV": {"clean": 4.84, "with_it": 4.6}, "largest_move_of_a_slab_atom_Å": 0.12, "wavenumbers_cm-1": "37 47 52 70 91 110 121 137 156 159 219 228 421 931 1403", "structure_Å": "Mo1 0.00 0.00 2.04; Br2 1.77 -2.31 2.22; Br3 2.11 1.32 2.74; Br4 -2.12 -1.26 2.78; H5 -0.93 1.64 1.82; Mo(s) -2.22 -1.41 0.12; Mo(s) 0.51 -1.39 0.05; Mo(s) -0.44 1.24 0.05; Mo(s) 2.37 1.18 0.11; Mo(s) 1.46 -3.99 0.03; Mo(s) 3.31 -1.46 0.02"}}, "notes": ["MoBr3* has no energy, as it relaxed to MoBr* + 2 Br*.", "Past the top further bonds part, to give MoBr2* + Br* + H*, so the path doesn't end at the equation's products, and any backward rate follows only from detailed balance."], "run_times": ["a search for a fragment's poses with the learned potential PET-MAD (69 atoms): 613 s on 16 vCPUs (Intel Xeon).", "a search for a step's saddles with the learned potential PET-MAD (69 atoms): 1,317 s on 16 vCPUs (AMD EPYC).", "rev-vdW-DF2 search for a saddle and its ends in our DFT code, with the learned potential PET-MAD choosing the steps, 2 runs (69 atoms): 312 to 1,478 s each on 16 vCPUs (AMD EPYC).", "rev-vdW-DF2 relaxation of a slab in our DFT code (64 atoms): 29 s on 16 vCPUs (AMD EPYC).", "rev-vdW-DF2 single point on a slab in our DFT code, with a search for lower electronic states, 3 runs (64 to 69 atoms): 19 to 910 s each on 16 vCPUs (AMD EPYC, Intel Xeon).", "r²SCAN+rVV10 single point on a slab in our DFT code, with a search for lower electronic states, 2 runs (64 to 69 atoms): 123 to 129 s each on 16 vCPUs (AMD EPYC).", "optB88-vdW single point on a slab in our DFT code, with a search for lower electronic states, 2 runs (64 to 69 atoms): 37 to 73 s each on 16 vCPUs (AMD EPYC).", "RPBE single point on a slab in our DFT code, with a search for lower electronic states, 2 runs (64 to 69 atoms): 32 to 51 s each on 16 vCPUs (AMD EPYC, Intel Xeon).", "searches for saddles and their ends with a learned potential, and not DFT (69 atoms): 19 s on one shared H100.", "rev-vdW-DF2 force constants of an adsorbate by finite differences in our DFT code (69 atoms): 936 s on 16 vCPUs (Intel Xeon)."]}